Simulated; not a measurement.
{"formula": "Fe2ZrAl", "space_group": "Pmma", "property": "plasma frequency and Fermi velocity", "method": {"name": "r²SCAN", "program": "The DFT code and BoltzTraP2 26.3.1", "known_error": "In our tests on 28 metals, its plasma frequencies missed the measured ones by 13% in the median and were mostly too high, most of all in the magnets Fe and FeSn, at 1.7 and 2.6 times the measured."}, "notes": ["BoltzTraP2 interpolated the bands from 960 irreducible k-points. The sums over the Fermi surface are at 300 K, without spin–orbit coupling. The plasma frequency is Drude's, unscreened. All electrons are taken to have one mean free path λ, which isn't calculated. Correlations that make electrons heavier are left out.", "These are the figures of the magnetic order that is given, and can change much with that order.", "The remaining notes are on the crystal's structure and ground state.", "r²SCAN puts the magnetic metals Cr, Fe and Co too low in energy beside many of their compounds, so one that has been made can seem unstable, most of all where that element is among its competing phases.", "r²SCAN can give a metal moments that are too large, or that the real one lacks, and can choose the wrong order."], "values": {"plasma_frequency_eV": 2.54, "rms_fermi_velocity_1e5_m_per_s": 2.57, "resistivity_times_mean_free_path_1e-16_ohm_m2": 21.9, "lowest_plasma_frequency_eV": 1.34, "highest_plasma_frequency_eV": 3.35, "resistivity_times_mean_free_path_along_best_axis_1e-16_ohm_m2": 12.9, "resistivity_times_mean_free_path_along_worst_axis_1e-16_ohm_m2": 65.0}, "structure": {"cell": {"a": 4.801, "b": 3.967, "c": 6.489}, "sites": [["Fe", "2a", 0, 0, 0], ["Fe", "2f", 0.25, 0.5, 0.1135], ["Zr", "2f", 0.25, 0.5, 0.6936], ["Al", "2e", 0.25, 0, 0.3545]], "relaxed_in": "r²SCAN", "starting_structure": "a calculated one from the Alexandria database"}, "ground_state": {"method": "r²SCAN", "program": "dft", "energy_above_hull_meV_per_atom": 72, "magnetic_order": "antiferromagnetic"}, "notes_on_the_results": {"notes": ["The plasma frequency is 3.35 eV along b, 2.52 along a and 1.34 along c, with a root mean square of 2.54. On their own k-mesh, these sums have 0.58 states per eV and atom at the Fermi level.", "The resistivity times λ is 12.9 × 10⁻¹⁶ Ω m² along b, 22.5 along a and 65.0 along c, with a harmonic mean of 21.9."]}, "run_times": {"this_property": ["r²SCAN single point with band energies, 9 runs (16 atoms, 378 k-points, spin-polarised): from 27 s (bands at 378 k-points) to 77 s (bands at 320 k-points) on 16 vCPUs, summing to 7.5 min.", "BoltzTraP2, band interpolation and Boltzmann transport, 4 runs (16 atoms, 16 bands): from 6 s (64 irreducible k-points) to 14 s (960 irreducible k-points) on 4 vCPUs (AMD EPYC), summing to 34 s.", "Together these used 2.0 vCPU-hours."]}}